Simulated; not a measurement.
{"formula": "CaTiO3", "space_group": "P4mm", "property": "phonon spectrum", "method": {"name": "harmonic phonons by finite displacements in r²SCAN", "program": "Our DFT code for the forces and phonopy 4.13 for the interpolation, with our own scripts for the force constants and sums", "known_error": "In our tests of r²SCAN, 11 of 136 crystals with a measured structure had an imaginary mode, and in 7 crystals whose lowest mode was at 20i to 73i cm⁻¹, VASP's lay within 9 cm⁻¹ of it."}, "notes": ["The force constants are from frozen waves at 10 distinct wavevectors, on a superlattice that is at least 13 Å across.", "The LO–TO splitting is from Born charges and ε∞ found by perturbation theory in our DFT code with r²SCAN.", "The optical frequencies at Γ are without the shift of the longitudinal modes.", "The zone's boundary is listed only where a wave doubles the cell.", "The dispersion's lines are in the reciprocal axes of the conventional cell, and run from Γ up to the wave that doubles the primitive cell. A point with * is interpolated, which is least sure for the lowest branches, and can make a real mode imaginary. At ζ = 0 the longitudinal modes have their shift for that direction.", "A negative frequency is an imaginary one.", "The remaining notes are on the crystal's structure and ground state.", "The gap in r²SCAN is typically 20 to 30% too narrow, by our tests."], "caution": "Some of these results are doubtful; see the notes after them.", "values": {"has_imaginary_modes": true, "most_imaginary_frequency_cm-1": -154, "most_imaginary_at": "A", "highest_frequency_cm-1": 881, "optical_frequencies_at_gamma_cm-1": [142, 142, 193, 230, 230, 256, 263, 263, 374, 584, 584, 662], "highest_longitudinal_frequency_at_gamma_cm-1": 854, "frequencies_at_zone_boundary_cm-1": {"A": [-154, -154, -52, 177, 177, 184, 299, 425, 425, 455, 455, 484, 536, 692, 880], "R": [-152, 134, 142, 158, 179, 249, 282, 306, 350, 392, 450, 509, 534, 678, 856], "M": [-26, 130, 130, 150, 242, 242, 261, 311, 311, 499, 502, 502, 549, 635, 847], "Z": [75, 75, 187, 187, 191, 229, 229, 261, 275, 293, 293, 516, 569, 569, 859], "X": [124, 136, 142, 146, 243, 244, 251, 297, 327, 342, 346, 550, 552, 645, 798]}, "dispersion_cm-1": {"(ζ, 0, 0)": {"ζ = 0": [0, 0, 0, 142, 167, 193, 230, 256, 261, 263, 374, 464, 584, 662, 829], "ζ = 1/8*": [50, 54, 95, 146, 182, 192, 240, 258, 267, 271, 373, 474, 581, 659, 833], "ζ = 1/4*": [91, 91, 150, 157, 196, 216, 252, 268, 291, 291, 368, 501, 571, 654, 832], "ζ = 3/8*": [114, 119, 147, 158, 229, 243, 248, 286, 312, 329, 355, 533, 558, 648, 813], "ζ = 1/2": [124, 136, 142, 146, 243, 244, 251, 297, 327, 342, 346, 550, 552, 645, 798]}, "(ζ, ζ, 0)": {"ζ = 0": [0, 0, 0, 142, 167, 193, 230, 256, 261, 263, 374, 464, 584, 662, 829], "ζ = 1/8*": [72, 76, 125, 151, 179, 192, 239, 264, 282, 299, 372, 480, 579, 657, 833], "ζ = 1/4": [109, 128, 157, 176, 198, 219, 220, 285, 338, 374, 392, 506, 569, 647, 840], "ζ = 3/8*": [99, 140, 141, 150, 231, 235, 239, 303, 324, 448, 472, 516, 556, 638, 845], "ζ = 1/2": [-26, 130, 130, 150, 242, 242, 261, 311, 311, 499, 502, 502, 549, 635, 847]}, "(0, 0, ζ)": {"ζ = 0": [0, 0, 0, 142, 142, 230, 230, 248, 256, 263, 263, 485, 584, 584, 854], "ζ = 1/8*": [43, 43, 79, 147, 147, 230, 230, 247, 259, 267, 267, 490, 583, 583, 859], "ζ = 1/4*": [65, 65, 144, 164, 164, 229, 229, 246, 266, 276, 276, 501, 578, 578, 867], "ζ = 3/8*": [72, 72, 181, 183, 183, 228, 228, 254, 272, 287, 287, 511, 572, 572, 864], "ζ = 1/2": [75, 75, 187, 187, 191, 229, 229, 261, 275, 293, 293, 516, 569, 569, 859]}}, "density_of_states": {"bin_width_cm-1": 50, "percent_of_modes": [1, 5, 10, 15, 9, 9, 8, 8, 5, 4, 5, 5, 2, 5, 0, 0, 3, 4], "percent_imaginary": 2.8}, "mean_frequency_cm-1": null, "zero_point_energy_meV_per_atom": null, "vibrational_entropy_J_per_K_mol_atoms": null, "isochoric_heat_capacity_J_per_K_mol_atoms": null}, "structure": {"cell": {"a": 3.818, "c": 4.024}, "sites": [["Ca", "1a", 0, 0, 0], ["Ti", "1b", 0.5, 0.5, 0.4465], ["O", "1b", 0.5, 0.5, 0.8925], ["O", "2c", 0.5, 0, 0.3749]], "relaxed_in": "r²SCAN", "starting_structure": "a calculated one from the Open Quantum Materials Database"}, "ground_state": {"method": "r²SCAN", "program": "our DFT code", "energy_above_hull_meV_per_atom": 55, "magnetic_order": "none"}, "notes_on_the_results": {"notes": ["There are imaginary modes at 4 of the 10 wavevectors that were calculated. The lowest calculated mode is 154i cm⁻¹ at A. It has 94% of its kinetic energy on O. O moves furthest. So the crystal would distort at 0 K, unless zero-point motion prevents it. Heat can make such a structure stable, which harmonic phonons can't show.", "The sums over the modes don't count as values, since they need every mode to be real. With every imaginary mode, which is 2.8% of all, taken as a real one of the same size, the sums over the zone give a mean frequency of 343 cm⁻¹, a zero-point energy of 63.9 meV per atom, and at 298 K an entropy of 20.9 and a heat capacity of 19.4 J/(K·mol of atoms). The lowest gap in the spectrum runs from 692 to 798 cm⁻¹.", "The remaining notes are on the crystal's structure and ground state.", "The crystal lies 55 meV per atom above another structure of this formula, a measured one (COD 1567488) in space group Pnma."]}, "run_times": {"this_property": ["Our DFT code, r²SCAN single point, 57 runs: from 11 s (5 atoms, 256 k-points) to 63 s (20 atoms, 64 k-points) on 4 vCPUs (Intel Xeon), summing to 28 min.", "Our DFT code, r²SCAN DFPT permittivity and Born charges with their ground state (5 atoms, 150 k-points, further k-points of its own for the field's response): 28 s on 4 vCPUs (Intel Xeon).", "phonopy, phonon spectrum and thermal properties from given force constants (5 atoms): 2 s on 4 vCPUs (AMD EPYC).", "phonopy, phonon density of states from given force constants (5 atoms): 2 s on 4 vCPUs (AMD EPYC).", "phonopy, phonon dispersion from given force constants (5 atoms): 2 s on 4 vCPUs (AMD EPYC).", "Together these used 1.9 vCPU-hours."]}}